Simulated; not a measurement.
{"formula": "Ni6Zn2Ge", "space_group": "P-62m", "property": "band gap", "method": {"name": "HSE06, without phonons or spin–orbit coupling", "program": "dft", "known_error": "In our tests HSE06 closed several narrow gaps, of up to 0.3 eV, and an optical one of 0.75 eV. A zero can also be false where the real crystal has a lower symmetry."}, "structure": {"cell": {"a": 6.768, "c": 2.577}, "sites": [["Ni", "3f", 0.2948, 0, 0], ["Ni", "3g", 0.6332, 0, 0.5], ["Zn", "2c", "1/3", "2/3", 0], ["Ge", "1b", 0, 0, 0.5]], "relaxed_in": "r²SCAN", "starting_structure": "a calculated one from the Alexandria database"}, "values": {"band_gap_eV": 0.0}, "ground_state": {"method": "r²SCAN", "program": "dft", "energy_above_hull_meV_per_atom": 100, "band_gap_eV": 0.0, "magnetic_order": "none"}, "run_times": {"this_property": ["HSE06 single point with band energies (9 atoms, 176 k-points, bands at 9 k-points): 95 s on 16 vCPUs (Intel Xeon)."]}}